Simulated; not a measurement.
{"film": "amorphous In–Ga–Zn oxide (In:Ga:Zn = 2:1:1)", "defect": "one added H", "method": "Plane-wave PAW DFT in VASP 6.6.1, with the potentials In_d, Ga_d_GW, Zn, O and H, at 450 eV, in a periodic amorphous cell of about 72 metal atoms, made self-consistent at the one k-point (¼, ¼, ¼). Each run begins with a rough one in PBEsol, which in a charged cell gives a BRMIX warning, as it starts from neutral atoms. Every run is a single point at a structure that r²SCAN relaxed in our DFT code, in a cell that a learned potential had quenched. A defect's structure is a minimum from a search about one site. It needn't be the lowest there, nor its charge the stable one. The cell has one defect for about 100 O, and a uniform background cancels any charge. Its O are matched to the perfect film's by the least movement, which also names any vacant site, and a distance from the defect is from the nearest of that site and its H. r²SCAN and LAK are meta-GGAs, and HSE06 is a screened hybrid. A quadrupole coupling, as NMR sees it, is C_Q = eQV_zz/h, where V_zz is the largest principal value in size of the electric field gradient at the nucleus, with the atoms at rest and no spin. η is that tensor's asymmetry, from 0 to 1, and near 1 the sign of C_Q means little. Q is 2.85783 for ²H, −25.58 for ¹⁷O, 772 for ¹¹⁵In, 107 for ⁷¹Ga and 122 for ⁶⁷Zn, in mb (Pyykkö, Mol. Phys. 116, 1328, 2018), the last good to 8%. The cores are frozen, so their polarisation is left out. The atoms described are any H, any hydroxyl's O, the nearest metal to any H on metal and, where electrons are trapped, the nearby metal or pair of metals whose spheres gain most s electrons in r²SCAN. Beside an H, those must also match the metals that hold the electrons in our DFT code. If that leaves no O or no metal, the most changed one is added, which is that within 4 Å whose 1s level the defect moves most, up or down. In, Ga and Zn count as bonded to O within 2.65, 2.35 and 2.5 Å, and to H within 2.45, 2.2 and 2.25, and H to O within 1.3.", "film's_making": "The film is modelled by 8 cubic, periodic and stoichiometric cells of 171 atoms, with no surface and no hydrogen of their own. A learned potential cooled each from a melt, at 10 K/ps from 1,900 to 700 K, at no pressure. r²SCAN relaxed the cells to zero pressure, though a cube keeps a shear stress of about 1 GPa, and aged them: it put a vacancy (neutral, and +2) or a proton at each O, or a hydride beside each metal atom, relaxed, undid that and relaxed again, and kept any form that was over 0.04 eV lower with no O–O or metal–metal bond. A wider search can still find lower ones. A sputtered or ALD film isn't made so, and its structure may differ.", "known_errors": "Against PySCF's r²SCAN with all electrons in 11 small molecules, the gradients at In, Ga and Zn were on average 10 to 12% too small with the usual potentials, and 2 to 4% with semicore ones, which free the next s and p shells. With either they were about 4% too small at O, and 3% too large at H. In four cells of amorphous InGaZnO₄, semicore potentials raised In's by 10%, Ga's by 9% and Zn's by 4%. No value here is corrected for that. In five defects' cells with the usual potentials, a cutoff of 600 eV or four k-points moved an element's in r²SCAN by under 1% on average. No larger cell was tried, and no second code has repeated a film.", "lab_check": "Against seven measured couplings of Zn, Ga and O in crystalline oxides and hydroxides, r²SCAN's median miss was 20%, which misses our bar of 15%, LAK's 20% and HSE06's 18%. r²SCAN's were 20 to 26% too small at three Ga, 43% at the one Zn, and up to 17% too large at three O. With semicore potentials, which we tried afterwards, its median miss was 18%. We found none at In or H, or in a film.", "series": "Quadrupole couplings: added H atoms in amorphous In–Ga–Zn oxide (In:Ga:Zn = 2:1:1)", "cell": {"name": "cell 3, site 80", "atoms_with_no_defect": "In36 Ga18 Zn18 O99", "side_Å": 13.0, "film's_density_g/cm³": 6.1}, "charge": "−1", "hydrogen_is": "H on metal", "atoms_within_4_Å_of_the_defect_or_described_below,_by_their_numbers_in_this_cell,_xyz_in_Å": "H 171: 0.00 0.00 0.00; In 35: 0.86 -0.01 -1.69; In 26: -0.45 -1.92 0.25; O 93: -1.34 -1.31 -1.68; O 124: 1.53 -1.98 -0.52; O 80: 2.46 1.08 -0.66; O 130: -0.77 0.04 2.66; O 106: 2.04 -0.62 1.88; O 167: -0.89 2.66 0.66; O 117: -2.87 0.44 0.26; O 77: -0.20 1.61 -2.62; Ga 50: -2.50 -0.18 1.97; O 105: -2.20 -1.93 1.28; Ga 53: -3.01 -0.61 -1.27; In 24: 2.69 1.35 1.42; In 9: -0.70 2.19 2.69; O 159: 0.69 -1.28 -3.35; In 31: 0.91 -0.65 3.64; O 158: 1.40 2.38 2.66; In 7: -2.96 2.50 0.29; In 22: 3.13 -2.20 1.04", "about_this_form": ["This form came from a search for H on metal, which usually isn't the lowest at this charge: in r²SCAN a hydroxyl beside a metal–metal bond is often lower."], "nuclei": [{"nucleus": "²H of atom 171", "is": "an H on metal", "neighbours_(and_how_many_O_each_metal_has)": "In at 1.90 Å (5 O), In at 1.98 Å (4 O); nearest O at 2.52 and 2.56 Å", "C_Q_MHz": {"r²SCAN": 0.03, "LAK": 0.032, "HSE06": 0.032}, "η": {"r²SCAN": 0.99, "LAK": 0.97, "HSE06": 0.97}}, {"nucleus": "¹⁷O of atom 124", "is": "the most changed O within 4 Å", "neighbours_(and_how_many_O_each_metal_has)": "In at 2.06 Å (5 O), In at 2.13 Å (4 O), In at 2.25 Å (6 O), In at 2.38 Å (5 O)", "from_the_defect_Å": 2.56, "in_the_perfect_film": "In at 2.10 Å (5 O), In at 2.11 Å (5 O), In at 2.26 Å (6 O), In at 2.33 Å (6 O)", "moved_from_there_Å": 0.14, "in_the_perfect_film_in_r²SCAN": {"C_Q_MHz": 2.45, "η": 0.57}, "C_Q_MHz": {"r²SCAN": 1.53, "LAK": 1.45, "HSE06": 1.58}, "η": {"r²SCAN": 0.26, "LAK": 0.3, "HSE06": 0.17}}, {"nucleus": "¹¹⁵In of atom 35", "is": "the nearest metal to an H on metal", "neighbours": "O at 2.10, 2.15, 2.19, 2.38 and 2.56 Å; H at 1.90 Å; nearest metal In at 3.02 Å", "from_the_defect_Å": 1.9, "in_the_perfect_film": "O at 2.06, 2.14, 2.15, 2.26, 2.36 and 2.61 Å; nearest metal Ga at 3.06 Å", "moved_from_there_Å": 0.21, "in_the_perfect_film_in_r²SCAN": {"C_Q_MHz": 305, "η": 0.7}, "C_Q_MHz": {"r²SCAN": -245, "LAK": -242, "HSE06": -256}, "η": {"r²SCAN": 0.5, "LAK": 0.49, "HSE06": 0.49}}], "other_atoms_within_4_Å": {"columns": "the atom (and its neighbours), its distance from the defect in Å, C_Q in MHz in the perfect film in r²SCAN, the same here in r²SCAN, LAK and HSE06, and η here in r²SCAN", "rows": ["In 26 (4 O and 1 H, was 5 O) 1.98 -403 328 327 348 0.95", "O 93 (In2Ga2) 2.52 3.15 4.22 4.03 4.36 0.71", "O 80 (In3Ga, was In2Ga) 2.76 4.13 3.08 2.98 3.16 0.80", "O 130 (In2Ga) 2.77 -4.64 -5.50 -5.22 -5.70 0.93", "O 106 (In3) 2.84 4.53 5.35 5.03 5.54 0.08", "O 167 (In3) 2.88 3.80 4.13 3.84 4.32 0.60", "O 117 (InGa2) 2.91 5.23 5.36 4.97 5.62 0.43", "O 77 (In2Ga) 3.08 5.76 5.80 5.30 6.09 0.28", "Ga 50 (5 O) 3.19 11.9 9.1 9.2 9.3 0.77", "O 105 (In2Ga) 3.19 6.23 6.00 5.62 6.20 0.53", "Ga 53 (4 O) 3.32 -8.4 -8.1 -8.2 -8.5 0.58", "In 24 (5 O) 3.33 -71 -73 -72 -76 0.89", "In 9 (6 O) 3.54 143 117 117 123 0.12", "O 159 (In2Ga) 3.66 4.13 4.63 4.22 4.88 0.34", "In 31 (5 O) 3.81 230 205 203 215 0.37", "O 158 (In3) 3.83 2.83 3.30 2.96 3.54 0.33", "In 7 (6 O) 3.88 316 316 314 332 0.85", "In 22 (6 O) 3.96 -254 -191 -191 -201 0.59"]}, "run_times": ["r²SCAN ground state, with core levels and field gradients, in VASP, 2 runs (171 to 172 atoms): 623 to 844 s each on 16 vCPUs (AMD EPYC, Intel Xeon).", "LAK ground state, with core levels and field gradients, in VASP (172 atoms): 792 s on 16 vCPUs (AMD EPYC).", "HSE06 ground state, with core levels and field gradients, in VASP (172 atoms): 4,286 s on 16 vCPUs (AMD EPYC)."]}